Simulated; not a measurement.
{"formula": "CuBSeS", "space_group": "Cc", "property": "Seebeck coefficient against doping and temperature", "of": {"carriers": "electrons"}, "method": {"name": "Boltzmann equation at a constant relaxation time, on HSE06's bands with spin–orbit coupling, as our own script fitted them to its levels and r²SCAN's", "program": "The DFT code and BoltzTraP2 26.3.1"}, "notes": ["BoltzTraP2 interpolated the bands from 398 k-points that symmetry leaves distinct, and misses further points near the edges by about 1 meV.", "Each mass is that of one parabolic band with as many electrons and the same conductivity or Seebeck coefficient.", "The values without an axis are for grains of all orientations side by side. In so low a symmetry the axes are the conductivity's principal ones, which are found anew at each doping and temperature.", "While one sign of carrier conducts, the coefficient depends on how the relaxation time changes with energy, and not on its length. The second set of values has scattering in proportion to the density of states, which in doped crystals missed measurements by more, nearly always falling short, and sometimes had the wrong sign.", "Doping only moves the Fermi level in the static crystal's bands, which is crude at 10²¹ per cm³. Phonon drag and polarons are left out, and whether the crystal can be so doped or so heated isn't calculated.", "The remaining notes are on the crystal's structure and ground state.", "r²SCAN puts Cu's and Ag's filled d levels too high, so such a compound's gap is typically 0.6 to 1.1 eV too narrow, and can close."], "caution": "Some of these results are doubtful; see the notes after them.", "structure": {"cell": {"a": 7.272, "b": 7.272, "c": 5.846, "beta": 127.08}, "sites": [["Cu", "4a", 0, 0.137, 0], ["B", "4a", 0.0228, 0.385, 0.5011], ["Se", "4a", 0.165, 0.1479, 0.7502], ["S", "4a", 0.1161, 0.4019, 0.2516]], "relaxed_in": "r²SCAN", "starting_structure": "a calculated one from the Open Quantum Materials Database"}, "values": {"net_doping_per_cm3": [1e+18, 1e+19, 1e+20, 1e+21], "seebeck_coefficient_microvolt_per_K": {"300 K": [-382, -193, -59, null], "600 K": [-475, -281, -121, null], "900 K": [-547, -352, -185, -94]}, "seebeck_coefficient_with_scattering_by_density_of_states_microvolt_per_K": {"300 K": [-332, -151, -34, null], "600 K": [-420, -228, -65, null], "900 K": [-471, -275, -96, -13]}, "seebeck_coefficient_by_axis_microvolt_per_K": {"best conducting": {"300 K": [-381, -192, -57, null], "600 K": [-473, -278, -117, null], "900 K": [-541, -346, -177, -105]}, "second": {"300 K": [-381, -192, -57, null], "600 K": [-473, -279, -118, null], "900 K": [-542, -346, -177, -93]}, "third": {"300 K": [-384, -196, -63, null], "600 K": [-482, -289, -133, null], "900 K": [-565, -370, -206, -84]}}, "conductivity_over_relaxation_time_1e18_per_ohm_m_s": {"300 K": [0.068, 0.67, 6.3, null], "600 K": [0.066, 0.65, 6.2, null], "900 K": [0.063, 0.63, 6.0, 51]}, "conductivity_over_relaxation_time_by_axis_1e18_per_ohm_m_s": {"best conducting": {"300 K": [0.079, 0.78, 7.2, null], "600 K": [0.075, 0.75, 7.0, null], "900 K": [0.071, 0.7, 6.6, 53]}, "second": {"300 K": [0.079, 0.78, 7.2, null], "600 K": [0.075, 0.75, 7.0, null], "900 K": [0.071, 0.7, 6.6, 50]}, "third": {"300 K": [0.046, 0.46, 4.6, null], "600 K": [0.046, 0.46, 4.6, null], "900 K": [0.047, 0.47, 4.8, 50]}}, "fermi_level_above_the_conduction_band_bottom_eV": {"300 K": [-0.05, 0.02, 0.18, null], "600 K": [-0.15, -0.03, 0.16, null], "900 K": [-0.29, -0.1, 0.13, 0.49]}, "conductivity_mass_in_electron_masses": {"300 K": [0.42, 0.42, 0.45, null], "600 K": [0.43, 0.43, 0.46, null], "900 K": [0.45, 0.45, 0.47, 0.55]}, "seebeck_mass_in_electron_masses": {"300 K": [0.42, 0.42, 0.43, null], "600 K": [0.43, 0.44, 0.49, null], "900 K": [0.51, 0.51, 0.6, 1.1]}, "highest_power_factor_over_relaxation_time_1e10_W_per_m_K2_s": {"300 K": 7.9, "600 K": 25, "900 K": 45}, "doping_at_that_power_factor_per_cm3": {"300 K": 7e+20, "600 K": 8e+20, "900 K": 9e+20}, "seebeck_coefficient_at_that_power_factor_microvolt_per_K": {"300 K": -46, "600 K": -76, "900 K": -101}, "with_a_coefficient_of_at_least_100_microvolt_per_K": {"highest_power_factor_over_relaxation_time_1e10_W_per_m_K2_s": {"300 K": 2.7, "600 K": 12}, "doping_at_that_power_factor_per_cm3": {"300 K": 2e+19, "600 K": 2e+20}, "seebeck_coefficient_at_that_power_factor_microvolt_per_K": {"300 K": -135, "600 K": -100}}, "gap_of_these_bands_eV": 2.36}, "ground_state": {"method": "r²SCAN", "program": "dft", "energy_above_hull_meV_per_atom": 35, "magnetic_order": "none"}, "notes_on_the_results": {"notes": ["The bands are r²SCAN's, corrected by a fit to HSE06's own levels at 58 k-points. Near the edges the fit misses a point that is left out of it by about 3 meV, on average.", "The bands have a gap of 2.36 eV, against a gap of 1.64 eV in r²SCAN with spin–orbit coupling.", "Within 0.3 eV of their bottom, the conduction bands have minima at Γ (one valley).", "A null Seebeck coefficient at one doping is where the Fermi level would lie over 0.5 eV beyond the gap, which wasn't calculated.", "The highest power factor is sought among the dopings of 10¹⁷ to 10²¹ per cm³ that give the coefficient the carriers' own sign, and leave the Fermi level within 0.5 eV of the gap. At 300 and 600 K its coefficient is under 100 μV/K in size, so the carriers' own conduction of heat would leave a poor thermoelectric."], "on_the_method": {"known_error": "In our only tests with gaps over 1 eV in r²SCAN, on three oxides and TiCoSb, whose gaps reach 2.2 eV, it fell short of all 14 measured coefficients, typically by a third."}}, "run_times": {"this_property": ["r²SCAN+SOC single point with band energies, 7 runs (8 atoms, 75 k-points): from 11 s (bands at 13 k-points) to 26 s (bands at 79 k-points) on 16 vCPUs (AMD EPYC), summing to 2.2 min.", "r²SCAN+SOC single point with band energies, 2 runs (8 atoms, 75 k-points): 23 s (bands at 5 k-points) and 23 s (bands at 4 k-points) on 4 vCPUs (AMD EPYC).", "Gaussian-process model of a hybrid's correction to the bands, 3 runs: 2 s each on 4 vCPUs (AMD EPYC), summing to 6 s.", "HSE06+SOC single point with band energies, 2 runs (8 atoms, 32 k-points, light settings): 1.9 min (bands at 20 k-points) and 2.2 min (bands at 25 k-points) on 16 vCPUs (AMD EPYC).", "BoltzTraP2, band interpolation and Boltzmann transport (8 atoms, 14 bands, 398 irreducible k-points): 41 s on 4 vCPUs (AMD EPYC).", "BoltzTraP2, band interpolation and search for valleys (8 atoms, 14 bands, 398 irreducible k-points): 23 s on 4 vCPUs (AMD EPYC).", "Together these used 1.8 vCPU-hours."]}}